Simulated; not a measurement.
{"formula": "RbPO3", "space_group": "P2_1/c", "property": "band gap under pressure", "method": {"name": "r²SCAN, from cells of slightly less and more volume with the shape and atoms relaxed, at 0 K", "program": "dft", "known_error": "In our tests of r²SCAN on nine mostly stiff crystals without moments, the gap's dE/d ln V was on average 1.0 eV from the measured one and its dE/dP 7 meV per GPa, though a soft crystal's error per GPa can be many times that."}, "notes": ["The remaining notes are on the crystal's structure and ground state.", "The gap in r²SCAN is typically 20 to 30% too narrow, by our tests."], "structure": {"cell": {"a": 11.875, "b": 4.617, "c": 14.586, "beta": 116.24}, "sites": [["Rb", "4e", 0.0677, 0.2112, 0.3657], ["Rb", "4e", 0.3986, 0.7417, 0.0714], ["P", "4e", 0.2175, 0.1904, 0.1688], ["P", "4e", 0.3075, 0.6884, 0.309], ["O", "4e", 0.0897, 0.214, 0.1629], ["O", "4e", 0.2022, 0.7079, 0.3379], ["O", "4e", 0.2403, 0.2429, 0.5787], ["O", "4e", 0.274, 0.6315, 0.7047], ["O", "4e", 0.317, 0.1308, 0.7675], ["O", "4e", 0.437, 0.7416, 0.8865]], "relaxed_in": "r²SCAN", "starting_structure": "a calculated one from the Materials Project"}, "values": {"gap_slope_with_pressure_meV_per_GPa": 118, "gap_slope_with_log_volume_eV": -3.1, "least_direct_gap_slope_with_log_volume_eV": -3.24, "hydrostatic_bulk_modulus_GPa": 26.2}, "ground_state": {"method": "r²SCAN", "program": "dft", "energy_above_hull_meV_per_atom": 0, "band_gap_eV": 5.7, "magnetic_order": "none"}, "notes_on_the_results": {"notes": ["With 2% less and more volume (steps of 0.02 in ln V), and the shape and atoms relaxed, the pressure changes by +0.55 and −0.50 GPa, which is a bulk modulus of 26.2 GPa. Each 1% of volume changes a by 0.34%, b by 0.17% and c by 0.32%, and the angles too.", "The r²SCAN gap changes by +62 meV when squeezed and by −62 meV when stretched, so dE/d ln V is −3.10 eV and dE/dP is 118.5 meV per GPa.", "The least direct gap changes by +65 meV when squeezed and by −65 meV when stretched, so its dE/d ln V is −3.24 eV and its dE/dP is 123.8 meV per GPa."]}, "run_times": {"this_property": ["r²SCAN relaxation in a fixed cell, 7 runs (40 atoms, 60 k-points): from 26 s (2 steps) to 76 s (8 steps) on 16 vCPUs (AMD EPYC), summing to 5.7 min.", "r²SCAN single point with band energies, 3 runs (40 atoms, 16 k-points, bands at 24 k-points): 15 to 16 s each on 16 vCPUs (AMD EPYC), summing to 47 s.", "Together these used 1.7 vCPU-hours."]}}